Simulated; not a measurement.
{"film": "amorphous InGaZnO₄", "defect": "one added H", "method": "Plane-wave PAW DFT in VASP 6.6.1, with the potentials In_d, Ga_d_GW, Zn, O and H, at 450 eV, in a periodic amorphous cell of about 72 metal atoms, made self-consistent at the one k-point (¼, ¼, ¼). Each run begins with a rough one in PBEsol, which in a charged cell gives a BRMIX warning, as it starts from neutral atoms. Every run is a single point at a structure that r²SCAN relaxed in our DFT code, in a cell that a learned potential had quenched. A defect's structure is a minimum from a search about one site. It needn't be the lowest there, nor its charge the stable one. The cell has one defect for about 100 O, and a uniform background cancels any charge. Its O are matched to the perfect film's by the least movement, which also names any vacant site, and a distance from the defect is from the nearest of that site and its H. r²SCAN and LAK are meta-GGAs, and HSE06 is a screened hybrid. A shift is a core electron's binding energy, as XPS sees it, less its element's mean in the perfect cell. An initial-state shift has no hole, and is that of the depth of r²SCAN's 1s level, for the metals too. A shift with the hole comes from the cost in total energy of taking an electron from one atom's O 1s, In 3d, Ga 2p or Zn 2p shell and out of the cell, while the valence electrons relax, without spin, and the atoms and the other core electrons are held. That cost less the 1s level's depth is set against its mean over eight O, or two atoms of that metal, drawn at random from the perfect cell, and the difference is added to the initial-state shift. A defect's cell is aligned with the perfect one on the levels of the half of the atoms that lie furthest from the defect. The atoms described are any hydroxyl's O, the nearest metal to any H on metal and, where electrons are trapped, the nearby metal or pair of metals whose spheres gain most s electrons in r²SCAN. Beside an H, those must also match the metals that hold the electrons in our DFT code. If that leaves no O or no metal, the most changed one is added, which is that within 4 Å whose 1s level the defect moves most, up or down. In, Ga and Zn count as bonded to O within 2.65, 2.35 and 2.5 Å, and to H within 2.45, 2.2 and 2.25, and H to O within 1.3.", "film's_making": "The film is modelled by 8 cubic, periodic and stoichiometric cells of 168 atoms, with no surface and no hydrogen of their own. A learned potential cooled each from a melt, at 10 K/ps from 1,900 to 700 K, at no pressure. r²SCAN relaxed the cells to zero pressure, though a cube keeps a shear stress of about 1 GPa, and aged them: it put a vacancy (neutral, and +2) or a proton at each O, or a hydride beside each metal atom, relaxed, undid that and relaxed again, and kept any form that was over 0.04 eV lower with no O–O or metal–metal bond. A wider search can still find lower ones. A sputtered or ALD film isn't made so, and its structure may differ.", "known_errors": "An initial-state shift can have the wrong sign beside a defect: in our first 450 or so defects, r²SCAN's hole added 0.4 to 1.0 eV at a hydroxyl, and took 0.3 to 1.0 eV from a metal with trapped electrons, 0.2 ± 0.1 from a hydride's metal and 0.1 ± 0.2 from an O beside a vacancy. Beside a charged defect that was alone, with no free carriers, the shifts would be roughly 0.2 eV higher for each positive charge and lower for each negative one, which can be 100% of them, and that isn't added. The few drawn atoms leave the zero of the shifts with a hole unsure by about 0.04 eV, or 8% of a shift of 0.5 eV. In five defects' cells, a cutoff of 600 eV or four k-points moved r²SCAN's shifts by at most 0.01 eV, or 2% of their mean size. Between gases, such shifts were within about 5% of those of PySCF with all electrons, though each metal had only two or three gases. No larger cell was tried, and no second code has repeated a film.", "lab_check": "Against hydroxyls' measured O 1s shifts in eight crystalline hydroxides and oxyhydroxides, r²SCAN's were 14% (0.16 eV) off on average, mostly too small, which passes our bar of 25%. LAK's and HSE06's were 12% off. In amorphous InGaZnO₄, ZnGa₂O₄ and ZnAl₂O₄, seven separations of O 1s from a metal's line, less the same in that metal's own oxide, were 92% (0.23 eV) off in r²SCAN, which misses that bar, though the sources themselves scatter by 0.1 to 0.3 eV. The shifts of metal–metal bonds in GaSe and InSe had the right sign and were 33% too small, but are too few for a test. No shift at a vacancy or a hydride was checked.", "series": "XPS shifts: added H atoms in amorphous InGaZnO₄", "cell": {"name": "cell 7, site 145", "atoms_with_no_defect": "In24 Ga24 Zn24 O96", "side_Å": 12.85, "film's_density_g/cm³": 5.84}, "charge": "+1", "hydrogen_is": "a hydroxyl", "atoms_within_4_Å_of_the_defect_or_described_below,_by_their_numbers_in_this_cell,_xyz_in_Å": "H 168: 0.00 0.00 0.00; O 157: -0.57 0.30 0.75; O 107: 1.06 -0.57 -1.40; Zn 58: -2.16 0.33 -0.53; O 109: -0.88 1.49 -1.87; In 15: 2.42 -0.88 0.25; Ga 35: -0.59 -1.20 2.32; In 16: 0.66 1.87 1.95; O 138: 1.05 -2.18 1.51; Ga 44: 0.90 0.94 -2.55; O 152: 2.41 1.32 0.83; O 108: -1.96 -1.33 -1.65; O 145: -1.84 -2.16 1.20; Zn 49: -0.32 -2.00 -2.46; O 81: 0.62 0.09 3.16; O 79: 1.58 2.63 -1.85; In 12: -1.10 3.32 -0.90; Ga 45: -2.19 -2.88 -0.52; O 116: -0.01 3.59 0.84; Zn 67: 0.94 -3.66 0.13; O 98: -2.00 -0.21 3.24; O 75: -0.54 -3.62 -1.22; Ga 43: 2.82 2.67 -0.43; O 101: -3.80 0.32 0.91; Zn 52: -2.85 1.35 2.35; O 131: 2.55 -2.95 -0.80", "about_this_form": ["A wider search in r²SCAN has since found a lower form at this site and charge."], "atoms": [{"line": "O 1s of atom 157", "is": "a hydroxyl's O", "neighbours_(and_how_many_O_each_metal_has)": "Zn at 2.04 Å (5 O), Ga at 2.17 Å (6 O), In at 2.32 Å (6 O); H at 0.986 Å", "from_the_defect_Å": 0.99, "in_the_perfect_film": "Zn at 1.86 Å (4 O), Ga at 2.03 Å (6 O), Zn at 2.11 Å (5 O), In at 2.24 Å (6 O)", "moved_from_there_Å": 0.35, "initial-state_shift_in_r²SCAN_eV": 0.76, "of_which_the_change_from_the_perfect_film_eV": 1.02, "shift_with_the_hole_eV": {"r²SCAN": 1.2, "LAK": 1.35, "HSE06": 1.19}}, {"line": "Zn 2p of atom 58", "is": "the most changed metal within 4 Å", "neighbours": "O at 2.02, 2.04, 2.06, 2.18 and 2.19 Å; nearest metal In at 3.01 Å", "from_the_defect_Å": 2.25, "in_the_perfect_film": "O at 1.86, 1.91, 2.02 and 2.11 Å; nearest metal Ga at 2.88 Å", "moved_from_there_Å": 1.31, "initial-state_shift_in_r²SCAN_eV": 0.38, "of_which_the_change_from_the_perfect_film_eV": 0.25, "shift_with_the_hole_eV": {"r²SCAN": 0.42, "LAK": 0.49, "HSE06": 0.43}}], "other_atoms_within_4_Å": {"columns": "the atom (and its neighbours), its distance from the defect in Å, its initial-state shift in r²SCAN, and the change in that from the perfect film, in eV", "rows": ["O 107 (In2GaZn) 1.85 0.08 -0.13", "O 109 (In2GaZn) 2.55 0.17 -0.20", "In 15 (6 O) 2.59 0.33 -0.01", "Ga 35 (6 O) 2.68 0.08 0.16", "In 16 (6 O) 2.78 -0.09 0.12", "O 138 (InGaZn2) 2.85 0.56 0.00", "Ga 44 (5 O) 2.86 0.46 -0.02", "O 152 (In2GaZn) 2.87 0.64 -0.11", "O 108 (InGaZn2) 2.89 -0.21 -0.38", "O 145 (In2Ga2) 3.08 -0.02 0.08", "Zn 49 (5 O, was 4 O) 3.18 0.20 -0.07", "O 81 (In2Ga2) 3.22 0.16 0.26", "O 79 (Ga3) 3.59 0.75 0.01", "In 12 (5 O) 3.61 0.28 -0.11", "Ga 45 (5 O) 3.66 -0.12 -0.17", "O 116 (In2Ga) 3.68 -0.38 -0.05", "Zn 67 (4 O) 3.78 0.48 -0.11", "O 98 (InGaZn2) 3.81 -0.67 0.11", "O 75 (InGaZn2) 3.86 0.38 -0.12", "Ga 43 (4 O) 3.91 0.26 -0.07", "O 101 (InGaZn2, was InGaZn) 3.92 0.49 0.44", "Zn 52 (5 O) 3.93 -0.31 -0.07", "O 131 (In2GaZn) 3.98 0.27 -0.03"]}, "initial-state_shifts_in_r²SCAN_of_the_cell's_95_O_other_than_a_hydroxyl's": {"mean_change_from_the_perfect_film_of_the_13_within_4_Å_eV": -0.01, "greatest_eV": {"here": 0.81, "at_the_same_sites_in_the_perfect_film": 0.81}, "number_over_+0.8_eV": {"here": 1, "at_the_same_sites_in_the_perfect_film": 1}}, "rough_addition_to_the_shifts_beside_the_defect_if_it_were_alone,_with_no_background_or_free_carriers,_as_a_point_charge_in_the_film's_calculated_static_permittivity_eV": 0.2, "mean_seconds_for_one_hole_on_16_vCPUs,_with_the_last_two_starting_from_r²SCAN's_orbitals": {"the start in PBEsol": 232, "r²SCAN": 380, "LAK": 438, "HSE06": 2754}, "run_times": ["r²SCAN ground state, with core levels and field gradients, in VASP, 2 runs (168 to 169 atoms): 541 to 958 s each on 16 vCPUs (AMD EPYC).", "single points with a core hole in r²SCAN, then LAK, then HSE06, in VASP, 2 runs (169 atoms): 3,635 to 3,979 s each on 16 vCPUs (AMD EPYC, Intel Xeon).", "LAK ground state, with core levels and field gradients, in VASP (169 atoms): 1,025 s on 16 vCPUs (AMD EPYC).", "HSE06 ground state, with core levels and field gradients, in VASP (169 atoms): 2,028 s on 16 vCPUs (Intel Xeon)."]}